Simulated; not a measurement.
{"formula": "Mg2Ti3O8", "space_group": "P6_3mc", "property": "point defect", "of": {"defect": "interstitial O"}, "method": {"name": "HSE06 supercell at one k-point, with the atoms held where r²SCAN left them after a search in PBEsol, and corrected for its size, with a higher spin's energy counted from its closed shell's by a second code", "program": "VASP 6.6.1, with our DFT code for the band gap and the permittivities, our DFT code for the energy of a higher spin against its closed shell, and pydefect 0.10.1 for the correction", "known_error": "This sort of defect wasn't checked systematically, but donors' levels deeper than 0.1 eV were 0.3 eV from measured ones on average, and anion vacancies' 0.5 eV. None of those checks against measurement had a state whose energy was counted from its closed shell's by a second code, as one is here."}, "notes": ["Charges from +4 to −2 were calculated, in a supercell of 78 atoms whose images lie 10.2 Å apart. There, at one mean-value k-point, away from Γ, VASP relaxed 26 defect structures with PBEsol, and then, with r²SCAN, the best at each charge that the defect held. A relaxation stops, often at its first step in the second functional, once it is predicted to gain under 4 meV more in the first or 8 meV in the second, and that gain is counted. One that runs out of steps may have up to 50 meV left. The size correction (after Kumagai and Oba) uses a static permittivity of 8 to 83 by axis.", "In such a compound of Ti, HSE06's gap may be too wide as well as too narrow, and the levels' depths err with it.", "The remaining notes are on the crystal's structure and ground state.", "In a wide-gap oxide of Ti, V, Nb, Ta, Mo or W, the gap in r²SCAN is typically 0 to 15% below the measured edge of absorption, by our tests."], "caution": "Some of these results are doubtful; see the notes after them.", "values": {"host_band_gap_eV": 4.39, "stable_charges": [4, 3, 1, 0, -2], "transition_levels": [{"charges": "+4/+3", "above_valence_band_eV": 1.14, "below_conduction_band_eV": 3.25}, {"charges": "+3/+1", "above_valence_band_eV": 1.28, "below_conduction_band_eV": 3.11}, {"charges": "+1/0", "above_valence_band_eV": 1.76, "below_conduction_band_eV": 2.64}, {"charges": "0/-2", "above_valence_band_eV": 2.77, "below_conduction_band_eV": 1.62}]}, "structure": {"cell": {"a": 5.915, "c": 9.341}, "sites": [["Mg", "2b", "1/3", "2/3", 0], ["Mg", "2b", "1/3", "2/3", 0.3931], ["Ti", "6c", 0.1628, 0.8372, 0.6726], ["O", "2a", 0, 0, 0.0649], ["O", "2b", "1/3", "2/3", 0.7856], ["O", "6c", 0.1634, 0.8366, 0.2713], ["O", "6c", 0.4811, 0.5189, 0.5503]], "relaxed_in": "r²SCAN", "starting_structure": "a calculated one from the Materials Project"}, "ground_state": {"method": "r²SCAN", "program": "our DFT code", "energy_above_hull_meV_per_atom": 48, "magnetic_order": "none"}, "notes_on_the_results": {"notes": ["VASP then ran HSE06 on eight of the defect's structures and on the perfect cell, with the atoms held. Those are the states that were stable in r²SCAN or might become so, and the hybrid hasn't tested any other charge. The valence-band top is the perfect cell's highest level, moved by r²SCAN's step from its k-point to the true top, and the gap of 4.4 eV is HSE06's by our DFT code.", "As the Fermi level rises through the gap, the defect's charge goes from +4 to +3, then +1, then 0, then −2. (+4/+3) lies 1.14 eV above the valence-band top and 3.25 eV below the conduction-band bottom. (+3/+1) lies 1.28 eV above the valence-band top and 3.11 eV below the conduction-band bottom. It takes more than one electron at once (negative U), and there the charge +2 lies 0.28 eV higher. (+1/0) lies 1.76 eV above the valence-band top and 2.64 eV below the conduction-band bottom. (0/−2) lies 2.77 eV above the valence-band top and 1.62 eV below the conduction-band bottom. It takes more than one electron at once (negative U), and there the charge −1 lies 0.62 eV higher.", "At a charge of −2, it has 1 Ti at 1.70 Å and 1 Mg at 1.97 Å. At a charge of 0, it has 1 O at 1.48 Å. At a charge of +1, with one unpaired electron and 87% of the atoms' spin on two O, it has 1 O at 1.33 Å. At a charge of +3, with one unpaired electron and 62% of the atoms' spin on two O, it has 2 O at 1.41 Å. At a charge of +4, with two unpaired electrons and 68% of the atoms' spin on three O, it has 2 O at 1.37 Å.", "Where a closed shell's last filled and first empty orbitals lay close in energy and were at least partly localised, our DFT code relaxed it in r²SCAN both without spin and as a triplet. For the charge of +4, where they lay 0.24 eV apart, the triplet was then relaxed in VASP too, and there it lies 0.30 eV lower than the closed shell, and so takes its place. Our DFT code then ran HSE06 on both spins, each held at its own structure in r²SCAN. The higher spin's energy is VASP's for the closed shell plus our DFT code's difference, and its atoms' spins are our DFT code's, by Hirshfeld's partition. In HSE06 the triplet at +4 is 0.94 eV lower than the closed shell, and takes its place. No state with opposed spins and no net moment was sought.", "At a charge of +4, HSE06 leaves a force of 2.0 eV/Å, net of any in the perfect cell, on an atom, so that state might gain up to some tenths of an eV by relaxing.", "Each charge's spin was chosen at a k-point that splits degenerate levels, and in PBEsol unless another came close there or a triplet was run as above, so a higher one may be the true one. Only its likeliest places were calculated, so a lower one may have been missed. Only the nearest neighbours are listed, so longer bonds may be left out.", "The remaining notes are on the crystal's structure and ground state.", "Learned potentials relaxed some other structures of this formula and put them higher, and DFT didn't calculate them, so one may still be lower."]}, "run_times": {"this_property": ["Our DFT code, r²SCAN single point (26 atoms, 48 k-points): 7 s on 4 vCPUs (Intel Xeon 6975P-C).", "Our DFT code, HSE06 single point with band energies (26 atoms, 32 k-points, bands at 1 k-point): 62 s on 16 vCPUs (AMD EPYC).", "Our DFT code, r²SCAN single point with band energies (26 atoms, 75 k-points, bands at 4 k-points): 15 s on 4 vCPUs (Intel Xeon 6975P-C).", "Our DFT code, r²SCAN DFPT Γ-point phonons, permittivity and Born charges with their ground state (26 atoms, 48 k-points, further k-points of its own for the field's response): 72 s on 16 vCPUs (AMD EPYC).", "pydefect, finite-size charge corrections, 47 runs: 2 to 4 s each on 4 vCPUs, summing to 1.8 min.", "Our DFT code, r²SCAN relaxation of a supercell's atoms, to compare its spins, 2 runs (79 atoms, 1 k-point): 70 s (4 steps) and 5.2 min (spin-polarised, 11 steps) on 4 vCPUs (Intel Xeon).", "Our DFT code, HSE06 single point of a supercell, to compare its spins, 2 runs (79 atoms, 1 k-point): 5.7 min and 11 min (spin-polarised) on 4 vCPUs (Intel Xeon).", "Its runs, timed or not, include those on the perfect crystal, and the semilocal search for the defect's structures."]}}